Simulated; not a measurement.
{"formula": "Ba3Al2MoO8", "space_group": "P-3m1", "property": "orbital make-up of the electronic states", "method": {"name": "r²SCAN+U (U = 2.7 eV on Mo), with Löwdin's projections of the states", "program": "our DFT code", "known_error": "In our tests on eleven compounds of Cr to Ni, VASP's U, which acts on other orbitals than our DFT code's, gave the d states 1 to 9 points more of the valence edge, in one made the lowest empty state another band's, and moved the d states' centre up by up to 0.4 eV and the anion's p down by up to 0.6 in the five where those were compared, while another choice of orbitals often changes a share by 10 to 60% of itself."}, "notes": ["Our DFT code projects the states on free atoms' orbitals, made orthogonal by Löwdin's method, and our own script averages over energy, so counts and shares are approximate.", "A shell's centre is the mean energy of the middle 80% of its filled states, over all its element's atoms, and its marks are the means around their 10% and 90% points. Its count includes its share of the bonds, so a formally empty shell has one too.", "What a shell has below the lowest energy that is counted, as in the 2s bands of N, O and F, is left out, so its count can be short.", "Energies are from the valence-band top, and states are counted down to −12 eV, or −17 for Ba 5p. A shell may have gaps between its marks, so its centre is a mean and needn't be a level. Weight in a distant band can pull a mark far out, and the centre too.", "The U lowers the filled states of the shell that it acts on and raises the empty ones, so these figures depend on its size.", "The shares of the highest filled and the lowest empty state are means over any states that are degenerate with them. Those within 0.3 eV can differ, since a flatter band nearby can outweigh that state.", "The rest of the states lies in shells that aren't named, such as most elements' outer s, or in no orbital, as between the atoms. Most metals' empty p shells aren't projected on, so their neighbours' counts and shares take in part of that weight.", "The empty d shell of Ba is projected on for the shares, and not for the counts.", "The d shell of Ba is wide enough to take in part of the neighbours' states, so its weight in the filled states can be too high.", "These states are calculated without spin–orbit coupling, which would split Ba 5p.", "The remaining notes are on the crystal's structure and ground state.", "The gap in r²SCAN+U may be too narrow, but a U on Mo or W can also open a gap in a crystal that is really a metal.", "r²SCAN+U can choose the wrong magnetic order, or give one to a crystal that really has none."], "caution": "The crystal's structure or ground state is in some doubt; see the notes after the results.", "structure": {"cell": {"a": 5.675, "c": 7.39}, "sites": [["Ba", "1a", 0, 0, 0], ["Ba", "2d", "1/3", "2/3", 0.323], ["Al", "2d", "1/3", "2/3", 0.7649], ["Mo", "1b", 0, 0, 0.5], ["O", "2d", "1/3", "2/3", 0.9946], ["O", "6i", 0.1665, 0.8335, 0.668]], "relaxed_in": "r²SCAN+U (U = 2.7 eV on Mo)", "starting_structure": "a calculated one from the Alexandria database"}, "values": {"filled_shells": {"Ba 5p": {"electrons_per_atom": 5.9, "centre_eV": -11.54, "lower_mark_eV": -12.0, "upper_mark_eV": -10.1}, "Al 3p": {"electrons_per_atom": 0.8, "centre_eV": -3.86, "lower_mark_eV": -8.4, "upper_mark_eV": -1.6}, "Mo 4d": {"electrons_per_atom": 3.8, "centre_eV": -3.83, "lower_mark_eV": -6.1, "upper_mark_eV": -0.2}, "O 2p": {"electrons_per_atom": 5.2, "centre_eV": -2.99, "lower_mark_eV": -5.6, "upper_mark_eV": -1.2}}, "shares_within_0.3_eV_of_the_valence_band_top_percent": {"Mo 4d": 48, "O 2p": 45, "Ba 5d": 4, "Al 3p": 1, "the rest": 3}, "shares_within_0.3_eV_of_the_conduction_band_bottom_percent": {"Mo 4d": 70, "O 2p": 23, "Ba 5d": 3, "Al 3p": 2, "the rest": 3}, "shares_of_the_highest_filled_state_percent": {"Mo 4d": 47, "O 2p": 46, "Ba 5d": 4, "the rest": 2}, "shares_of_the_lowest_empty_state_percent": {"Mo 4d": 71, "O 2p": 20, "Al 3p": 3, "Ba 5d": 2, "the rest": 4}}, "ground_state": {"method": "r²SCAN+U", "program": "our DFT code", "energy_above_hull_meV_per_atom": 81, "magnetic_order": "antiferromagnetic"}, "notes_on_the_results": {"notes": ["The highest energy at which Ba 5p holds most of the states is −11.09 eV, and the next band begins 4.35 eV above that.", "The remaining notes are on the crystal's structure and ground state.", "The electrons with a U may settle in several states, and this is the lowest that a search found in this cell."]}, "run_times": {"this_property": ["Our DFT code, r²SCAN+U single point with density of states, 2 runs (28 atoms, 5×5×5 k-mesh, 11×11×11 k-mesh for the density of states, spin-polarised): 3.0 to 3.1 min each on 16 vCPUs (AMD EPYC).", "Of these, the runs added for the analysis of the shells (methods run: r²SCAN+U) used 49 vCPU-minutes.", "Of these, the runs added for the analysis of the band edges (methods run: r²SCAN+U) used 49 vCPU-minutes.", "A calculation may also rest on runs that weren't added for it."]}}